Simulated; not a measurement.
{"property": "binding of a point defect to a dislocation", "host": "GaP", "host_structure": "zinc-blende", "dislocation": "90° Shockley partial", "burgers_vector": "1/6⟨112⟩, 2.23 Å long", "line": "⟨110⟩", "glide_plane": "{111}", "core": "P core", "form": "glide set, with the double-period reconstruction", "defect": "P in place of Ga", "series": ["Substitutes for Ga, and its vacancy, at the 90° Shockley partial (P core; double period) in GaP, by defect", "P in place of Ga at the dislocations of GaP, by dislocation"], "definition": "The defect's energy in the perfect crystal less that at its best place found at the core, each over the same cell without it, so that a positive value means attraction. The defect is defined by the atoms added and removed, and may take any shape. The main value has the Fermi level at the middle of each method's own gap, and on each side the charge that HSE06 makes stable there, among those found. The cores' own bands keep their filling.", "cell": "A periodic cell of 576 atoms, 15.4 Å long along the line, has two straight dislocations of opposite sign, joined by a ribbon of intrinsic stacking fault. Each lies 19 Å from the nearest other, and the cell was strained to cancel its mean stress, except along the line. The two cores are chemically unlike, and can carry opposite charges, which shifts each one's electrostatic potential. One dislocation takes the defect.", "method": "Plane-wave PAW DFT in our DFT code, at 0 K, with no vibrations or spin–orbit coupling. Every run has a cutoff of 330 eV (the middle of its fade, and below the program's default for many elements) and Gaussian smearing of 0.01 eV. r²SCAN relaxed the structures, at its own lattice. The values in HSE06 and a dielectric-dependent r²SCAN hybrid (10.7% exact exchange, which is 1/ε∞ in r²SCAN) are single points on those. Each supercell's energy follows our DFT code's search for lower electronic states, magnetic ones included. The reference is a perfect supercell of 576 atoms with the same length along the line. Forces are under 0.02 eV/Å, at the k-point (¼, ¼, ¼). Charged cells have Kumagai and Oba's correction, with r²SCAN's static permittivity (a mean of 11.4), and the two cells are aligned by the potential at the atoms farthest from the cores. A charge counts only where our own test finds its carriers bound to the defect, and not spread through the cell or along a core. A carrier that only a hybrid's own relaxation would trap is missed.", "search": "At the core the learned potential PET-MAD made 65 relaxations, from unlike sites and from random leaps. At each charge of the main search another learned potential relaxed 45 starts. DFT relaxed 59 structures: the lowest of those and some sites picked for their strain or bonding, and at other charges its own lowest and some with a bond opened, and some in or beside the form in which the clean core traps a pair of carriers. The perfect crystal was searched likewise, with 18 in DFT.", "known_errors": "This kind of calculation missed its small check against measurements. In Si, r²SCAN binds neutral O 44% and neutral B 90% more strongly than measured, and neutral Au 53% more weakly, though measurements average over sites. A weaker check of sites, mostly against images of nitride alloys, passed with 9 of 10: in eight cases in GaN, AlN and diamond (four from one experiment) r²SCAN puts the solute on the observed side of the core, as its size alone would, and in GaN it picks the dislocation that gathers more Al, but not the one that gathers more Mg. Binding energies in other hosts, and the charge levels, are unchecked. In 15 repeats, a cell with 1.8 times the atoms changed r²SCAN's binding by 0.025 eV (3%) on average, and by up to 0.08 eV (20%) for a charged dopant in GaAs. In 5, a longer line changed it by 0.016 eV (1%) on average. In 29 random cases, two searches from different seeds, one twice as wide and neither with exchanges of atoms, gave main values within 0.05 eV in 25. For a vacancy and an interstitial in SiC they differed by 0.6 and 0.7 eV (19 and 66%). In 6 cases the energy at some charge differed by over 0.1 eV, so the other charges and the levels are less sure. On 67 bindings in 14 semiconductors, r²SCAN in VASP differed by 0.024 eV (2%) on average, and at most by 0.18 eV (43%), for Cu in InP. That leaves out five in which VASP ended in another spin state, and those in which it gave no value. In 58 tests of r²SCAN, PBEsol and RPBE on small cells, these settings gave forces within 0.5% of those at 600 eV with the default cores.", "doubts": ["A charged defect's binding here includes the electrostatic potential of a charged line, which depends on the distance to the other core, and in a real crystal on its screening.", "Some of these results are doubtful; see the notes after them."], "charge": {"at_the_core": -2, "in_the_perfect_crystal": 1}, "binding_energy_eV": {"r²SCAN": 2.02, "HSE06": 1.73, "dielectric-dependent r²SCAN hybrid": 1.96}, "by_charge": {"+2": {"r²SCAN at the core": "4 P at 2.20–2.24 Å, 0.0 μB, but not stable while the clean core is neutral, so the core itself may hold these carriers", "r²SCAN in the perfect crystal": "4 P at 2.25 Å, 0.0 μB"}, "+1": {"r²SCAN at the core": "4 P at 2.21–2.55 Å, 1.0 μB, and metastable, as freeing carriers to a band gains 0.43 eV", "r²SCAN in the perfect crystal": "4 P at 2.26–2.59 Å, 1.0 μB"}, "0": {"r²SCAN at the core": "4 P at 2.24–2.58 Å, 0.0 μB", "r²SCAN in the perfect crystal": "3 P at 2.22–2.23 Å, 0.0 μB", "binding_eV": {"r²SCAN": 1.55, "HSE06": 1.55}}, "−1": {"r²SCAN at the core": "3 P at 2.18–2.30 Å, 1.0 μB", "r²SCAN in the perfect crystal": "3 P at 2.30–2.31 Å, 1.0 μB", "binding_eV": {"r²SCAN": 2.32}}, "−2": {"r²SCAN at the core": "3 P at 2.24–2.37 Å, 0.0 μB", "r²SCAN in the perfect crystal": "3 P at 2.33–2.39 Å, 0.0 μB, and metastable, as freeing carriers to a band gains 0.18 eV"}, "−3": {"r²SCAN at the core": "2 P at 2.19 Å, 1.0 μB, but not stable while the clean core is neutral, so the core itself may hold these carriers", "r²SCAN in the perfect crystal": "not calculated"}}, "charge_levels": {"about": "Transitions between the charges that count, in eV above the perfect crystal's valence edge, so with no shallow, hydrogen-like ones. HSE06 has only the charges that r²SCAN makes stable, or nearly so, in or near its gap, at the core or in the crystal. The core's are given only within the window in which the clean core stays neutral, as judged by the clean array's bands and by opening a bond to trap two carriers. Here it's narrowed by a deeper trap, which separate runs found by relaxing a guest's charged form without the guest.", "r²SCAN": {"crystal's_gap": 1.85, "in_the_perfect_crystal": {"+2/+1": 0.76, "+1/0": 1.01, "0/−1": 1.64}, "window": [0.45, 0.92], "at_the_core": {"0/−2": 0.65}, "binding_eV_with_the_Fermi_level_at_the_window's_ends": [0.68, 2.0]}, "HSE06": {"crystal's_gap": 2.23, "in_the_perfect_crystal": {"+2/+1": 1.1, "+1/0": 1.22, "0/−1": 2.04}, "window": [0.52, 1.25], "at_the_core": {"0/−2": 0.98}, "binding_eV_with_the_Fermi_level_at_the_window's_ends": [0.26, 2.1]}}, "by_place": {"about": "r²SCAN's binding at each unlike place that it relaxed, with the charge 0 there and in the perfect crystal. It leaves out 2 where the defect didn't hold that charge or the other dislocation changed, which may be lower.", "columns": ["x from the core's middle (Å)", "y", "the clean site's volume (% over the crystal's)", "nearest atoms", "binding (eV)"], "rows": [[0.2, -2.5, -0.4, "4 P at 2.24–2.58 Å", 1.55], [4.1, 0.6, 6.4, "4 P at 2.22–2.77 Å", 1.51], [4.1, 0.6, -2.2, "4 P at 2.22–2.71 Å", 1.21], [0.6, 0.6, 3.7, "4 P at 2.22–2.69 Å", 1.03], [1.1, 1.0, 3.7, "3 P at 2.15–2.26 Å", 0.97], [-0.5, 0.6, 3.7, "4 P at 2.12–2.31 Å", 0.82], [3.5, -2.6, -1.3, "4 P at 2.24–2.69 Å", 0.78], [3.5, -2.4, -2.1, "4 P at 2.26–2.39 Å", 0.61], [-0.5, 0.6, 4.0, "4 P at 2.13–2.29 Å", 0.6], [0.1, -2.6, -0.4, "4 P at 2.16–2.23 Å", 0.56], [0.2, -2.6, -1.0, "4 P at 2.20–2.27 Å", 0.46], [-2.1, -5.7, -3.9, "4 P at 2.19–2.24 Å", 0.42], [-2.1, -5.7, -3.9, "4 P at 2.23–2.25 Å", 0.18], [-2.7, -5.4, -3.9, "3 P at 2.17–2.19 Å", 0.15], [-2.2, -5.8, -3.9, "4 P at 2.22–2.71 Å", 0.07], [-10.9, -8.7, 0.0, "4 P at 2.30–2.70 Å", "between the dislocations"]]}, "structures_in_r²SCAN": {"about": "Of the main states. Atoms are given in Å from the guest, with z along the line, and at the core y normal to {111}. The crystal's nearest neighbours are 2.36 Å apart. A Löwdin charge depends on its basis, and suits only a comparison of the two places.", "clean_core": {"period_ang": 7.71, "in_7.71_ang_of_line": {"rings_of_3_4_5_or_7_atoms": {"5": 4, "7": 8}, "atoms_without_their_four_usual_neighbours": {"P bonded to 3 Ga and 1 P": 4}}, "shortest_and_longest_bonds_ang": {"Ga–P": [2.29, 2.49], "P–P": [2.25, 2.25]}, "least_and_greatest_bond_angle_deg": [93, 133]}, "at_the_core": {"ang_from_the_core's_middle": 0.9, "side": "level with its middle", "clean_site's_Voronoi_volume_percent_over_the_crystal's": 4.0, "clean_site's_neighbours": {"P": 4}, "electron's_potential_energy_at_the_clean_site_over_the_far_atoms'_eV": -0.59, "nearest_atoms": "3 P at 2.24–2.37 Å", "ang_off_its_site": 1.56, "host_atoms_that_moved_over_0.3_bonds": 4, "Lowdin_charge_e": 0.18, "moment_added_to_the_cell_muB": 0.0, "charge_correction_eV": 0.26, "atoms": ["P 0.00 0.00 0.00", "P 0.05 -0.75 -2.10", "P 2.21 -0.51 0.22", "P -0.48 2.31 0.12", "P -1.47 -0.67 2.85", "P -3.36 -0.64 0.13", "Ga -0.62 -3.06 -1.70", "P 0.26 -3.70 0.36", "Ga 3.33 0.27 -1.67", "Ga 1.70 3.33 0.18", "Ga 2.43 -2.93 0.25", "Ga -0.89 -2.93 2.34", "Ga 3.25 0.30 2.15", "Ga -1.42 0.25 -3.65", "P 2.02 -0.76 -3.30", "Ga -1.76 3.03 2.14", "Ga -1.90 3.25 -1.70", "P 2.84 2.59 -1.77"]}, "in_the_perfect_crystal": {"nearest_atoms": "4 P at 2.26–2.59 Å", "ang_off_its_site": 0.07, "host_atoms_that_moved_over_0.3_bonds": 0, "Lowdin_charge_e": 0.29, "moment_added_to_the_cell_muB": 1.0, "guest's_Hirshfeld_moment_muB": 0.18, "charge_correction_eV": 0.06, "atoms": ["P 0.00 0.00 0.00", "P 1.07 -0.75 -1.85", "P -2.13 -0.75 -0.02", "P 0.00 2.26 -0.01", "P 1.23 -0.87 2.11", "Ga -3.26 0.00 1.99", "Ga -1.09 3.08 1.99", "Ga -2.14 -3.18 0.05", "Ga 2.28 3.08 0.05", "Ga 3.37 0.00 -1.82", "Ga 1.13 -3.18 -1.82", "Ga -0.01 0.01 -3.84", "Ga -1.11 3.13 -1.94", "Ga -3.32 0.01 -1.94", "Ga 0.05 -0.04 3.96", "Ga 3.42 -0.04 2.02", "Ga 1.17 -3.21 2.02"]}}, "notes_on_the_results": {"doubts": ["Atoms over two bonds from the defect moved by up to 1.2 Å, so the core has shifted or been rebuilt, and the value holds for one defect in each 15 Å of line.", "In r²SCAN the clean cell would itself take up charge at that Fermi level, so the neutral line isn't the true reference there."]}, "run_times": ["r²SCAN relaxation of the host alone in the dipole's cell, with a search for lower electronic states, in our DFT code (576 atoms): 44 s on one H200.", "a search of a defect's sites and shapes, with the learned potential PET-MAD, 2 runs (576 atoms): 167 to 407 s each on 16 vCPUs (AMD EPYC 9755, Intel Xeon).", "r²SCAN relaxation of the defect in the dipole's cell, with a search for lower electronic states, in our DFT code, 59 runs (576 atoms): 44 to 261 s each on one H100.", "relaxations with a learned potential, and not DFT, 11 runs (576 atoms): 5 to 14 s each on one shared H100.", "r²SCAN relaxation of the host after the guest has left, in the dipole's cell, with a search for lower electronic states, in our DFT code, 6 runs (576 atoms): 64 to 214 s each on one H100.", "HSE06 single point of the defect in the dipole's cell, with a search for lower electronic states, in our DFT code, 4 runs (576 atoms): 85 to 99 s each on one H100.", "HSE06 single point of the host alone in the dipole's cell, with a search for lower electronic states, in our DFT code (576 atoms): 79 s on one H200.", "r²SCAN relaxation of carriers that the clean core traps, in the dipole's cell, with a search for lower electronic states, in our DFT code, 2 runs (576 atoms): 50 to 233 s each on one H100.", "HSE06 single point of carriers that the clean core traps, in the dipole's cell, with a search for lower electronic states, in our DFT code (576 atoms): 93 s on one H100.", "dielectric-dependent r²SCAN hybrid single point of the defect in the dipole's cell, with a search for lower electronic states, in our DFT code (576 atoms): 127 s on one H100.", "dielectric-dependent r²SCAN hybrid single point of the host alone in the dipole's cell, with a search for lower electronic states, in our DFT code (576 atoms): 105 s on one H200.", "r²SCAN relaxation of the host alone in the perfect supercell, with a search for lower electronic states, in our DFT code (576 atoms): 35 s on one H200.", "r²SCAN relaxation of the defect in the perfect supercell, with a search for lower electronic states, in our DFT code, 18 runs (576 atoms): 42 to 140 s each on one H100.", "HSE06 single point of the defect in the perfect supercell, with a search for lower electronic states, in our DFT code, 5 runs (576 atoms): 88 to 107 s each on one H100.", "HSE06 single point of the host alone in the perfect supercell, with a search for lower electronic states, in our DFT code (576 atoms): 79 s on one H200.", "dielectric-dependent r²SCAN hybrid single point of the defect in the perfect supercell, with a search for lower electronic states, in our DFT code (576 atoms): 139 s on one H100.", "dielectric-dependent r²SCAN hybrid single point of the host alone in the perfect supercell, with a search for lower electronic states, in our DFT code (576 atoms): 112 s on one H200."]}